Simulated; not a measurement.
{"formula": "LiTiP2O7", "space_group": "P2_1", "property": "relaxed structure and formation energy", "method": {"name": "r²SCAN+U (U = 1.4 eV on Ti)", "program": "dft", "known_error": "On oxides and halides with a U in our tests, it missed measured formation enthalpies by 0.03 eV per atom and volumes by 1% on average. Its competing phases and elements may have used one too. Put on one zero, their energies agreed within 0.13 meV per atom in nine of ten, but about one magnetic run in fifty ended in another state."}, "notes": ["The hull is built from a list of measured and predicted phases of these elements, in the same method. Most of those were relaxed by a learned potential and then loosely by DFT, which in a few left the potential's cell as it was.", "The energies of the metals with a U, and of O₂, F₂ and Cl₂, each have a shift that is fitted to measured formation enthalpies.", "A label such as P1 counts that element's sites, in the structure's order.", "The formation energy is relative to bcc Li, Ti's fitted energy, black P (measured enthalpies usually start from red P or else from white P, which lies higher) and O₂'s fitted energy.", "In our tests on six oxides and oxyhalides of Ti or V with one d electron, the gap in r²SCAN with a U was 0.1 to 0.7 eV too narrow in three, but about 0.8 too wide in the three whose measured gaps are only 0.1 to 0.2 eV.", "r²SCAN+U can choose the wrong magnetic order, or give one to a crystal that really has none.", "A U can give moments to a compound with one d electron that really has none, as it does the metal SrVO₃, and VO₂, whose ions really pair."], "caution": "Some of these results are doubtful; see the notes after them.", "structure": {"cell": {"a": 4.912, "b": 8.226, "c": 7.006, "beta": 108.48}, "sites": [["Li", "2a", 0.1714, 0, 0.1648], ["Ti", "2a", 0.2077, 0.3575, 0.2272], ["P", "2a", 0.2183, 0.068, 0.5818], ["P", "2a", 0.4062, 0.6785, 0.0295], ["O", "2a", 0.039, 0.5259, 0.3524], ["O", "2a", 0.1328, 0.1548, 0.3806], ["O", "2a", 0.1995, 0.8211, 0.9898], ["O", "2a", 0.2493, 0.5166, 0.0093], ["O", "2a", 0.3893, 0.182, 0.0946], ["O", "2a", 0.404, 0.2003, 0.7395], ["O", "2a", 0.4012, 0.9201, 0.5808]], "relaxed_in": "r²SCAN+U (U = 1.4 eV on Ti)", "before_relaxation": {"source": "a calculated one from the Materials Project", "space_group": "P2_1", "cell": {"a": 4.949, "b": 8.288, "c": 7.048, "beta": 108.86}, "sites": [["Li", "2a", 0.1934, 0, 0.1788], ["Ti", "2a", 0.2089, 0.3637, 0.2278], ["P", "2a", 0.2159, 0.0743, 0.5821], ["P", "2a", 0.4039, 0.6821, 0.0251], ["O", "2a", 0.0429, 0.53, 0.3556], ["O", "2a", 0.1322, 0.1632, 0.3814], ["O", "2a", 0.1986, 0.8256, 0.9901], ["O", "2a", 0.2484, 0.5198, 0.0083], ["O", "2a", 0.3975, 0.1858, 0.1029], ["O", "2a", 0.3992, 0.206, 0.7432], ["O", "2a", 0.3988, 0.9264, 0.5779]]}}, "values": {"formation_energy_eV_per_atom": -2.749, "energy_above_hull_meV_per_atom": 0, "band_gap_eV": 2.03, "gap_is_direct": true, "least_direct_gap_eV": 2.03, "density_g_per_cm3": 2.83, "volume_Å3_per_atom": 12.2, "magnetic_order": "ferromagnetic", "kind_of_order_is_decided_in_this_method": false, "net_moment_μB_per_formula_unit": 1.0, "dimensions_of_bonding": 3, "is_polar": true, "nearest_neighbours_Å": {"P–O": 1.51, "Li–O": 1.95, "Ti–O": 1.96}, "neighbours": {"Li": "4 O at 1.95 to 2.04 Å [LiO₄, with angles of 84 to 170°]", "Ti": "6 O at 1.96 to 2.11 Å [TiO₆ octahedron, angles 81 to 100°]", "P1 and P2": "4 O at 1.51 to 1.61 Å", "O1 and O7": "1 P at 1.51 to 1.52 Å and 1 Ti at 1.96 to 2.03 Å (P–O–Ti 130 to 144°)", "O2, O3, O4 and O5": "1 P at 1.52 Å, 1 Li at 1.95 to 2.04 Å and 1 Ti at 2.07 to 2.11 Å", "O6": "2 P at 1.60 and 1.61 Å (130° apart)"}, "shortest_distances_of_other_pairs_Å": {"Li–Ti": 2.97}, "lowest_mixture_of_other_formulas": [{"formula": "LiTi2(PO4)3", "space_group": "R-3c", "share_of_atoms": 0.764, "formation_energy_eV_per_atom": -2.833, "structure_is_from": "the Materials Project"}, {"formula": "Li4P2O7", "space_group": "P2_1/c", "share_of_atoms": 0.158, "formation_energy_eV_per_atom": -2.622, "structure_is_from": "the Materials Project"}, {"formula": "TiP2O7", "space_group": "P2_1/c", "share_of_atoms": 0.061, "formation_energy_eV_per_atom": -2.761, "structure_is_by_analogy": true}, {"formula": "P", "share_of_atoms": 0.018}], "energy_above_that_mixture_meV_per_atom": -5}, "notes_on_the_results": {"notes": ["DFT reaches this structure both by itself and after a learned potential has taken the relaxation's first steps. No distortion of lower symmetry was looked for, except any that an order of spins or orbitals brings, so the crystal may be unstable against one.", "Another state ties with parallel spins, which are shown by convention.", "The lowest orders that were compared lie within 1 meV per magnetic atom of each other, so in this method the crystal would order only below about 10 K, if at all, unless other pairs of spins couple more strongly.", "Through its 4 O, Li shares edges with 2 Ti, and corners with 4 P. Through its 6 O, Ti shares edges with 2 Li, and corners with 6 P. Through its 4 O, P1 shares corners with 1 Li, 3 Ti and 1 P (P–O–P 130°). Through its 4 O, P2 shares corners with 3 Li, 3 Ti and 1 P (P–O–P 130°).", "Another structure of this formula, one from the Materials Project in space group C2/c, lies 5 meV per atom above the crystal, which counts as a tie, and its volume is about 7% smaller.", "The relaxed crystal is itself among the listed phases, one from the Materials Project, and the Materials Project or the COD lists a sample in its space group.", "The magnetic order is undecided, since the lowest states are too close to rank with confidence.", "The gap depends on the order: in r²SCAN+U and on the same k-points, another state, with opposed spins and no net moment, has a gap that is 0.12 eV wider.", "Occupations of the d shells' natural orbitals, out of 1 for each spin, with U = 1.4 eV on Ti: Ti, majority 0.99, 0.22, 0.18, 0.10 × 2 and minority 0.20, 0.18, 0.09, 0.08, 0.05.", "The electrons with a U may settle in several states, and this is the lowest that a search found in this cell.", "The band gap is direct, at the zone-boundary point k = (0, 0, 0.5). Both edges of the gap belong to the majority spin. The conduction bands are as low at a point near k = (0.04, 0, 0.37), to within 0.01 eV. Here k is in the reciprocal axes of the conventional cell."]}, "run_times": {"relaxation_and_ground_state": ["The learned potential PET-MAD, first guess at the structure, which DFT may not use (22 atoms): 19 s on 4 vCPUs (AMD EPYC).", "r²SCAN+U single point, 8 runs (22 atoms): from 13 s (40 k-points, light settings) to 40 s (40 k-points, spin-polarised) on 4 vCPUs (AMD EPYC), summing to 3.8 min.", "r²SCAN+U single point, 16 runs (spin-polarised): from 12 s (22 atoms, 48 k-points, light settings) to 64 s (44 atoms, 72 k-points) on 16 vCPUs (AMD EPYC), summing to 6.1 min.", "r²SCAN+U search for the lowest filling of the orbitals, 3 runs (22 atoms, 12 k-points, spin-polarised, light settings): 15 s to 1.9 min each on 4 vCPUs (AMD EPYC), summing to 3.8 min.", "r²SCAN+U relaxation, 2 runs (22 atoms, spin-polarised, 7 steps): 25 s (24 k-points) and 37 s (40 k-points) on 16 vCPUs (AMD EPYC).", "r²SCAN+U single point with band energies, 2 runs (22 atoms, 144 k-points, spin-polarised): 39 s (bands at 32 k-points) and 42 s (bands at 86 k-points) on 16 vCPUs (AMD EPYC).", "Together these used 2.8 vCPU-hours."]}}